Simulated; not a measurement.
{"property": "formation energy and charge levels of a defect in a 2D semiconductor or insulator", "host": "monolayer HfS₂ (1T)", "formula": "HfS2", "defect": "Ti on a site of Hf beside a vacancy on a site of S", "symbol": "Ti_Hf–v_S", "series": ["Atoms on a site of Hf, beside a vacancy on a site of S, in monolayer HfS₂, with what is put in changing", "Monolayers with Ti on the site of a cation beside a vacancy on the site of an anion, with the host changing"], "method": "Plane-wave PAW DFT in our DFT code, on a free-standing monolayer that repeats only in its plane, with no symmetry and no vibrations. r²SCAN+rVV10 made 60 rough relaxations in a cell of 36 sites at one k-point, from different sites, remade bonds, random moves and net spins, and from the lowest neutral shapes among 120 relaxations in a learned potential. The search had no starts from the learned potential PET-MAD. In 3,051 other cases its starts gave a neutral form over 0.1 eV (4% of a typical gap) below the other first starts' in 1.0%, and such a form of another defect in 2.4%. That test covered only neutral states. r²SCAN+rVV10 relaxed the lowest few at each charge in the main cell of 108 sites at Γ, and HSE06, which has no dispersion here, relaxed the lowest few of those, and each charge's shape at the next. r²SCAN+rVV10 also tried HSE06's lowest. rev-vdW-DF2 relaxed only r²SCAN+rVV10's lowest, or failing that HSE06's. Each of these three functionals has its own lattice, which is held. Forces were brought under 0.025 eV/Å. The charges from −2 to +2 were tried. The screened hybrid is a single point on HSE06's structure. It is r²SCAN with a share of exact exchange that follows the sheet's calculated screening, from 10% at short range to 100% at long range. Spin–orbit coupling is only in the values that name it, which are single points with any moment along the normal. Each listed charge's lowest state in the main cell was tested by our DFT code's search for lower electronic states. A charged cell is corrected to a lone defect by our own form of the dielectric-slab correction (after Komsa and others, Phys. Rev. X 4, 031044), with r²SCAN+rVV10's static polarisabilities and the far atoms' potentials.", "lab_check_and_known_error": "This kind missed its lab check for levels, sites and ionisation energies, and passed it for the type of doping. The levels were measured by tunnelling in Mo and W dichalcogenides on substrates, while these sheets are free, and are themselves uncertain by 0.1 to 0.35 eV. With spin–orbit shifts added, HSE06's one-electron levels missed 21 measured depths by 0.30 eV on average (14% of the gap, against a mark of 10%), mostly by being shallower, and ordered 87% of clearly different pairs rightly. Its charge transition levels missed 12 by 0.29 eV (15%), the screened hybrid's by 0.27 (14%), and both ordered only 55% rightly. HSE06 had the measured type of doping in 24 of 26 cases, and the site, shape or spin in 10 of 14, some of them measured on thicker crystals, and two hosts' ionisation energies missed by 3% on average. Before doubtful measurements were set aside those were 25 of 29, 10 of 15 and, for three hosts, 6%. No formation energy was checked against a measurement. In r²SCAN+rVV10, and mostly in Mo and W dichalcogenides, a cell about twice as large moved formation energies and levels by 0.02 eV on average (under 1% of the mean energy or gap), though a shallow carrier's can move by 0.2. In that functional VASP repeated 49 formation energies to 0.02 eV on average (0.7% of their mean size), and 99 levels to under 0.01 eV (0.3% of the gap). In 59 cases from across this kind, a search with three times the starts found an HSE06 state that was over 0.1 eV lower (4% of a typical gap) at 10 of 195 charges, by up to 0.85 eV, though at none in a Mo or W dichalcogenide.", "definitions": "A defect counts as named while its guests stay near their sites and no other atom leaves its own by most of a bond. Other defects of the same atoms, such as swaps, weren't searched in full. Charge transition levels are thermodynamic, between the lowest shapes and spins found at each charge, and include the weakly screened energy of charging a sheet in vacuum. Of the band gaps, only the screened hybrid's and G₀W₀'s have that energy too, so a level just beyond another method's edge (a negative depth) can be inside a free sheet's gap. The screened hybrid's depths can be a few tenths of an eV too large, as its gap is mostly wider than G₀W₀'s and lacks spin–orbit coupling. A substrate or a dielectric would narrow the gap, and make donors and acceptors shallower. A carrier spreads over the cell if its mean weight on the outer half of the atoms is over 60% of that on all. A charge that is only such a carrier isn't counted, and a method that doesn't hold a charge has no value for its levels. A defect that is positive at mid-gap acts as a donor, and one that is negative as an acceptor, while a neutral one may still be a deep trap. There two charges are given where a level lies within 0.1 eV, and a neutral defect's spread carrier counts as given up. The screening length is 2π times the in-plane polarisability. One-electron levels are Kohn–Sham eigenvalues above that method's valence band, aligned by the far atoms with no charge correction. They're among the ten bands on either side of the last filled one, less those that spread over the cell. Without spin or spin–orbit coupling each holds two electrons. HSE06's solid reservoirs have r²SCAN+rVV10's cells, which are scaled to its own minimum unless they hold layers, chains or molecules. In a limit that is rich in one of the host's elements, the monolayer sets the other's, and no further compound is considered. A method in which the monolayer is unstable against its elements has no such limits. Heights count from the bent sheet, and nearest atoms are in Å from the defect's middle, with z along the normal. Moments are Hirshfeld's. A small v is a vacancy.", "notes": ["At the charge -1, HSE06 didn't hold a further electron at the defect.", "At the charge -2, r²SCAN+rVV10 didn't hold a further electron at the defect."], "host_values": {"lattice_constants_Å": {"HSE06": [3.649], "r²SCAN+rVV10": [3.633], "rev-vdW-DF2": [3.629]}, "bonds_in_HSE06_Å": {"Hf–S": [2.55]}, "band_gap_eV": {"HSE06": 2.18, "screened hybrid": 3.05, "r²SCAN+rVV10": 1.63, "rev-vdW-DF2": 1.22, "r²SCAN+rVV10 with spin–orbit coupling": 1.56, "G₀W₀ from r²SCAN, on HSE06's structure": 3.04}, "valence_band_from_the_vacuum_eV": {"HSE06": -7.06, "screened hybrid": -7.5, "r²SCAN+rVV10": -6.71, "rev-vdW-DF2": -6.52, "r²SCAN+rVV10 with spin–orbit coupling": -6.64}, "static_screening_length_in_r²SCAN+rVV10_Å": 101.8, "carriers_trapped_by_the_perfect_sheet": {"about": "In the same cells and methods, the sheet with no defect was searched for a pair of holes or of electrons that traps itself, from joined atoms and broken bonds, and in HSE06 for a single carrier, from a few distortions. A positive depth means that they are lower trapped than in the band, and a negative one that the state is metastable. No barrier to trapping was calculated, and none of this was checked against a measurement.", "states": [{"carriers": "two holes", "structure_in_HSE06": "Of the host's atoms, these have drawn together: S–S from 3.65 to 2.09 Å. Of the host's atoms, these have drawn apart: Hf–S from 2.55 to 3.66 Å (×2). The sheet bends by 0.2 Å across the cell.", "transition": "(+2/0)", "above_the_valence_band_eV": {"HSE06": -0.27, "screened hybrid": 0.06, "r²SCAN+rVV10": -0.7}}]}, "formation_energy_eV_per_formula_unit": {"HSE06": -5.32, "r²SCAN+rVV10": -5.21, "rev-vdW-DF2": -4.72}}, "formation_energy_when_neutral_eV": {"caution": "Some of these results are doubtful; see the notes after them.", "from hcp Ti, hcp Hf and α-S": {"HSE06": 4.0, "r²SCAN+rVV10": 4.28, "rev-vdW-DF2": 3.77}, "on the two limits": "They are lower bounds, since a guest's own compounds with the host's elements may form first, which can raise them by several eV.", "Hf-rich, with Ti from hcp Ti": {"HSE06": 1.35, "r²SCAN+rVV10": 1.68, "rev-vdW-DF2": 1.42}, "S-rich, with Ti from hcp Ti": {"HSE06": -1.31, "r²SCAN+rVV10": -0.93, "rev-vdW-DF2": -0.94}, "notes_on_the_results": {"caution": ["The defect overlaps its images, so this value depends on the cell's size. In r²SCAN+rVV10 it moves by +0.12 eV from Γ to the zone's boundary. In rev-vdW-DF2 a carrier spreads over the cell, unlike in HSE06."]}}, "energy_to_part_it_into_its_two_neutral_defects_eV": {"HSE06": 1.08, "r²SCAN+rVV10": 0.66, "rev-vdW-DF2": 0.44}, "charge_with_the_Fermi_level_at_mid_gap": {"HSE06": "+1", "screened hybrid": "+2 or +1", "r²SCAN+rVV10": "+2 or +1", "rev-vdW-DF2": "+2 or +1"}, "charges_stable_within_the_gap": {"HSE06": [2, 1, 0], "screened hybrid": [2, 1, 0]}, "charge_transition_levels": [{"transition": "(+2/+1)", "from_the_vacuum_eV": {"HSE06": -6.07, "screened hybrid": -6.02, "r²SCAN+rVV10": -5.87, "rev-vdW-DF2": -5.93, "r²SCAN+rVV10 with spin–orbit coupling": -5.87}, "above_the_valence_band_eV": {"HSE06": 0.99, "screened hybrid": 1.47, "r²SCAN+rVV10": 0.84, "rev-vdW-DF2": 0.59, "r²SCAN+rVV10 with spin–orbit coupling": 0.77}, "below_the_conduction_band_eV": {"HSE06": 1.19, "screened hybrid": 1.58, "r²SCAN+rVV10": 0.79, "rev-vdW-DF2": 0.63, "r²SCAN+rVV10 with spin–orbit coupling": 0.79}}, {"transition": "(+1/0)", "caution": "Some of these results are doubtful; see the notes after them.", "from_the_vacuum_eV": {"HSE06": -5.25, "screened hybrid": -5.32, "r²SCAN+rVV10": -5.36, "rev-vdW-DF2": -5.53, "r²SCAN+rVV10 with spin–orbit coupling": -5.36}, "above_the_valence_band_eV": {"HSE06": 1.81, "screened hybrid": 2.17, "r²SCAN+rVV10": 1.35, "rev-vdW-DF2": 0.99, "r²SCAN+rVV10 with spin–orbit coupling": 1.28}, "below_the_conduction_band_eV": {"HSE06": 0.37, "screened hybrid": 0.88, "r²SCAN+rVV10": 0.28, "rev-vdW-DF2": 0.24, "r²SCAN+rVV10 with spin–orbit coupling": 0.28}, "notes_on_the_results": {"caution": ["In rev-vdW-DF2 a carrier spreads over the cell, unlike in HSE06."]}}], "agreement_of_the_methods": "HSE06, r²SCAN+rVV10 and rev-vdW-DF2 agree on the sign of the formation energy from the elements, and span 0.51 eV, or 12% of the largest. HSE06, screened hybrid, r²SCAN+rVV10 and rev-vdW-DF2 agree on its charge at mid-gap, though a level lies close to there. From the vacuum, the 4 functionals' (+2/+1) levels span 0.20 eV, or 9% of HSE06's gap. From the vacuum, the 4 functionals' (+1/0) levels span 0.28 eV, or 13% of HSE06's gap.", "states": [{"charge": 2, "method": "HSE06", "net_spin_μB": 0, "structure": "One Ti lies 0.24 Å along the normal and 0.39 Å sideways from a site of Hf, with 5 S at 2.22, 2.37 (×2) and 2.43 (×2) Å and 4 Hf at 3.43 (×2) and 3.65 (×2) Å. A site of S is empty, and around it Hf–Hf is 4.15 Å, against 3.65 Å in the perfect sheet. The two sites are 2.55 Å apart. The sheet bends by 0.2 Å across the cell.", "Bader_charges_e": ["Ti +1.89"], "one_electron_levels_in_the_gap_eV": {"HSE06": [], "r²SCAN+rVV10 with spin–orbit coupling": ["1.47 (×4): empty", "1.54 (×2): empty"]}, "charge_correction_eV": 1.87, "nearest_atoms": ["Ti 0.00 -1.25 -0.32", "S 0.00 -3.09 -1.57", "S -1.66 -1.86 1.26", "S 1.66 -1.86 1.26", "S -1.66 0.17 -1.40", "S 1.66 0.17 -1.40", "Hf -2.07 2.44 -0.39", "Hf 2.07 2.44 -0.40", "Hf 1.87 -4.10 0.02", "Hf -1.87 -4.10 0.02", "S 1.82 4.30 1.24", "S -1.82 4.30 1.25", "S 3.55 1.30 1.27", "S -3.56 1.30 1.27", "S 0.00 3.29 -1.54", "Hf -3.62 -0.86 -0.09", "Hf 3.62 -0.86 -0.10"]}, {"charge": 1, "method": "HSE06", "net_spin_μB": 1, "structure": "One Ti lies 0.18 Å along the normal and 0.30 Å sideways from a site of Hf, with 5 S at 2.37, 2.41, 2.45 and 2.50 (×2) Å and 4 Hf at 3.37, 3.44, 3.60 and 3.62 Å. A site of S is empty, and around it Hf–Hf is 4.18 Å, against 3.65 Å in the perfect sheet. The two sites are 2.54 Å apart. The sheet bends by 0.2 Å across the cell.", "largest_moments_μB": ["Ti 0.82", "Hf 0.06"], "Bader_charges_e": ["Ti +1.74"], "one_electron_levels_in_the_gap_eV": {"HSE06": ["0.72: up, filled, 58% on Ti, 31% on S, 10% on Hf"], "r²SCAN+rVV10 with spin–orbit coupling": ["1.18: filled"]}, "charge_correction_eV": 0.47, "nearest_atoms": ["Ti 0.00 -1.20 -0.28", "S -1.72 -1.91 1.26", "S 0.00 -3.18 -1.58", "S 1.75 -1.95 1.33", "S 1.71 0.15 -1.41", "S -1.72 0.15 -1.49", "Hf 2.09 2.39 -0.38", "Hf -2.09 2.38 -0.45", "Hf 1.80 -4.04 -0.04", "Hf -1.83 -4.11 -0.07", "S -1.83 4.24 1.22", "S 1.82 4.26 1.26", "S -3.56 1.27 1.23", "S 3.57 1.28 1.30", "Hf -3.59 -0.90 -0.14", "Hf 3.60 -0.92 -0.03", "S 0.02 3.25 -1.54"]}, {"charge": 0, "method": "HSE06", "net_spin_μB": 2, "structure": "One Ti lies 0.13 Å along the normal and 0.36 Å sideways from a site of Hf, with 5 S at 2.43, 2.50 (×2) and 2.54 (×2) Å and 4 Hf at 3.29 (×2) and 3.57 (×2) Å. A site of S is empty, and around it Hf–Hf is 4.17 Å, against 3.65 Å in the perfect sheet. The two sites are 2.54 Å apart. The sheet bends by 0.1 Å across the cell.", "largest_moments_μB": ["Ti 1.31", "Hf 0.12", "Hf 0.12", "S 0.07"], "Bader_charges_e": ["Ti +1.55"], "one_electron_levels_in_the_gap_eV": {"HSE06": ["1.28: up, filled, 59% on Ti, 26% on S, 15% on Hf", "1.45: up, filled, 52% on Ti, 28% on S, 21% on Hf"], "r²SCAN+rVV10 with spin–orbit coupling": ["1.33: filled", "1.37: filled"]}, "nearest_atoms": ["Ti 0.00 -1.23 -0.22", "S 0.00 -3.21 -1.64", "S -1.72 0.18 -1.43", "S 1.72 0.18 -1.44", "S 1.80 -1.94 1.35", "S -1.80 -1.94 1.36", "Hf -2.09 2.40 -0.41", "Hf 2.09 2.40 -0.42", "Hf -1.77 -3.99 -0.07", "Hf 1.77 -4.00 -0.06", "Hf 3.55 -0.89 -0.07", "Hf -3.55 -0.89 -0.06", "S 1.83 4.27 1.25", "S -1.83 4.27 1.25", "S 3.57 1.31 1.27", "S -3.57 1.31 1.28", "S 0.00 3.29 -1.53"], "next_states_found": [{"higher_by_eV": {"HSE06": 0.11}, "net_spin_μB": 2, "structure": "One Ti lies 0.18 Å along the normal and 0.31 Å sideways from a site of Hf, with 5 S at 2.37, 2.42, 2.46, 2.48 and 2.50 Å and 4 Hf at 3.35, 3.43 and 3.62 (×2) Å. A site of S is empty, and around it Hf–Hf is 4.18 Å, against 3.65 Å in the perfect sheet. The two sites are 2.55 Å apart. The sheet bends by 0.1 Å across the cell."}]}], "lowest_neutral_shapes_of_the_search": [{"method": "r²SCAN+rVV10, roughly, in the small cell", "above_the_lowest_eV": 0.0, "net_spin_μB": 2, "structure": "One Ti lies 0.12 Å along the normal and 0.39 Å sideways from a site of Hf, with 5 S at 2.39, 2.46 (×2), 2.49 and 2.51 Å and 4 Hf at 3.23, 3.28, 3.56 and 3.58 Å. A site of S is empty, and around it Hf–Hf is 4.13 Å, against 3.63 Å in the perfect sheet. The two sites are 2.54 Å apart."}, {"method": "r²SCAN+rVV10, roughly, in the small cell", "above_the_lowest_eV": 2.18, "net_spin_μB": 2, "structure": "One Ti lies 1.38 Å from the sheet's middle plane, in a hollow, with 4 S at 2.30 (×2), 2.46 and 2.49 Å and 2 Hf at 2.88 Å. A site of Hf is empty, and around it S–S is 3.44 (×2), 3.51, 3.56, 3.58, 3.80 (×2) and 4.50 Å, against 3.56 and 3.63 Å in the perfect sheet. A site of S is empty, and around it Hf–Hf is 4.07 Å, against 3.63 Å in the perfect sheet. The two sites are 2.54 Å apart."}], "run_times": ["r²SCAN+rVV10 single point in our DFT code (36 atoms): 14 s on 4 vCPUs (AMD EPYC).", "r²SCAN+rVV10 rough relaxations of the search, up to eight in turn, in our DFT code, 13 runs (35 atoms): 102 to 1,279 s each on 4 vCPUs (AMD EPYC 9755).", "relaxations with a learned potential, and not DFT (35 atoms): 2 s on one shared H100.", "r²SCAN+rVV10 single point in our DFT code, 5 runs (107 to 108 atoms): 43 to 197 s each on 16 vCPUs (AMD EPYC, AMD EPYC 9755).", "r²SCAN+rVV10 relaxation in our DFT code, 9 runs (107 atoms): 180 to 456 s each on 16 vCPUs (AMD EPYC 9755, AMD EPYC 9845, Intel Xeon 6975P-C).", "HSE06 single point in our DFT code (108 atoms): 17 s on one H200.", "HSE06 relaxation in our DFT code, 6 runs (107 atoms): 13 to 35 s each on one H100.", "HSE06 search for a lower electronic state in our DFT code, 3 runs (107 atoms): 44 to 56 s each on one H100.", "r²SCAN+rVV10 search for a lower electronic state in our DFT code, 4 runs (107 atoms): 399 to 2,003 s each on 16 vCPUs (AMD EPYC 9755).", "screened hybrid single point in our DFT code (108 atoms): 38 s on one H200.", "screened hybrid single point with a search for a lower electronic state in our DFT code, 3 runs (107 atoms): 62 to 157 s each on one H100.", "rev-vdW-DF2 single point in our DFT code (108 atoms): 30 s on 16 vCPUs (AMD EPYC).", "rev-vdW-DF2 relaxation with a search for a lower electronic state in our DFT code, 3 runs (107 atoms): 95 to 448 s each on 16 vCPUs (AMD EPYC 9755).", "r²SCAN+rVV10 spin–orbit single point in our DFT code (108 atoms): 22 s on one H100.", "r²SCAN+rVV10 spin–orbit single point with a search for a lower electronic state in our DFT code, 3 runs (107 atoms): 23 to 49 s each on one H100."]}